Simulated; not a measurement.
{"formula": "SrPd5Ag7", "space_group": "Imm2", "property": "plasma frequency and Fermi velocity", "method": {"name": "r²SCAN", "program": "The DFT code and BoltzTraP2 26.3.1", "known_error": "In our tests on 28 metals, its plasma frequencies missed the measured ones by 13% in the median and were mostly too high, most of all in the magnets Fe and FeSn, at 1.7 and 2.6 times the measured."}, "notes": ["BoltzTraP2 interpolated the bands from 991 irreducible k-points. The sums over the Fermi surface are at 300 K, without spin–orbit coupling. The plasma frequency is Drude's, unscreened. All electrons are taken to have one mean free path λ, which isn't calculated. Correlations that make electrons heavier are left out."], "values": {"plasma_frequency_eV": 4.19, "rms_fermi_velocity_1e5_m_per_s": 6.14, "resistivity_times_mean_free_path_1e-16_ohm_m2": 18.7, "lowest_plasma_frequency_eV": 3.82, "highest_plasma_frequency_eV": 4.57, "resistivity_times_mean_free_path_along_best_axis_1e-16_ohm_m2": 15.3, "resistivity_times_mean_free_path_along_worst_axis_1e-16_ohm_m2": 24.5}, "structure": {"cell": {"a": 5.406, "b": 9.332, "c": 9.316}, "sites": [["Sr", "2a", 0, 0, 0], ["Pd", "2b", 0, 0.5, 0.2837], ["Pd", "8e", 0.2497, 0.2488, 0.7584], ["Ag", "2a", 0, 0, 0.3546], ["Ag", "2a", 0, 0, 0.6564], ["Ag", "2b", 0, 0.5, 0.7317], ["Ag", "4d", 0, 0.2817, 0.5076], ["Ag", "4d", 0, 0.3515, 0.0102]], "relaxed_in": "r²SCAN", "starting_structure": "a calculated one from the Alexandria database"}, "ground_state": {"method": "r²SCAN", "program": "dft", "energy_above_hull_meV_per_atom": 23, "magnetic_order": "none"}, "notes_on_the_results": {"notes": ["The plasma frequency is 4.57 eV along a, 4.15 along b and 3.82 along c, with a root mean square of 4.19. On their own k-mesh, these sums have 0.32 states per eV and atom at the Fermi level.", "The resistivity times λ is 15.3 × 10⁻¹⁶ Ω m² along a, 18.5 along b and 24.5 along c, with a harmonic mean of 18.7."]}, "run_times": {"this_property": ["r²SCAN single point with band energies, 8 runs (13 atoms, 180 k-points): from 14 s (bands at 59 k-points) to 86 s (bands at 495 k-points) on 16 vCPUs (AMD EPYC), summing to 6.8 min.", "BoltzTraP2, band interpolation and Boltzmann transport, 4 runs (13 atoms, 7 bands): from 8 s (145 irreducible k-points) to 12 s (991 irreducible k-points) on 4 vCPUs (AMD EPYC), summing to 37 s.", "Together these used 1.9 vCPU-hours."]}}